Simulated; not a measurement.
{"formula": "FePaAsO5", "space_group": "C2/c", "property": "Bader charges", "method": {"name": "r²SCAN+U (U = 2.5 eV on Fe), with Bader's analysis of the density", "program": "our DFT code", "known_error": "In our tests on over 100 crystals, our DFT code's and VASP's mean charges of an element differed by 0.01 e in the median, and by about 0.3 e at most, in perchlorates, where our DFT code's match a calculation with all the electrons."}, "notes": ["A Bader charge is not an oxidation state: in a salt it's usually smaller, and in an alloy it also counts how the atoms share the space.", "Our own script averages the atoms' charges, and gives any maximum of the density on a bond between two like atoms of a non-metal or metalloid to those atoms.", "The values leave out spin–orbit coupling.", "The remaining notes are on the crystal's structure and ground state.", "Few compounds of Pa have been made, so a missing competing phase is likelier than usual.", "In our tests on oxides, the gap in r²SCAN with a U missed measured ones by 0.5 eV on average, and was about as often too wide as too narrow.", "r²SCAN+U can choose the wrong magnetic order, or give one to a crystal that really has none."], "structure": {"cell": {"a": 7.216, "b": 10.117, "c": 7.391, "beta": 108.13}, "sites": [["Fe", "4e", 0, 0.01, 0.25], ["Pa", "4c", 0.25, 0.25, 0], ["As", "4e", 0, 0.4839, 0.25], ["O", "4e", 0, 0.8053, 0.25], ["O", "8f", 0.0455, 0.3685, 0.096], ["O", "8f", 0.1768, 0.0684, 0.1166]], "relaxed_in": "r²SCAN+U (U = 2.5 eV on Fe)", "starting_structure": "a calculated one from the Alexandria database"}, "values": {"mean_charges_e": {"Fe": 1.43, "Pa": 3.01, "As": 1.77, "O": -1.24}, "mean_basin_volumes_Å3": {"Fe": 14.2, "Pa": 15.9, "As": 13.8, "O": 16.1}}, "ground_state": {"method": "r²SCAN+U", "program": "our DFT code", "energy_above_hull_meV_per_atom": 231, "magnetic_order": "antiferromagnetic"}, "notes_on_the_results": {"notes": ["The basins leave out 3% of the cell, where the density is under 0.001 electrons per bohr³."]}, "run_times": {"this_property": ["Our DFT code, r²SCAN+U single point with Bader charges (32 atoms, 90 k-points, spin-polarised): 66 s on 16 vCPUs (AMD EPYC)."]}}